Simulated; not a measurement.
{"formula": "SiP2", "space_group": "Pa-3", "property": "the band gap in LAK, TASK, mTASK or HLE17, semilocal stand-ins for a hybrid", "method": {"name": "a meta-GGA made for gaps, starting from the crystal as relaxed in r²SCAN", "program": "VASP 6.6.1", "settings": {"functional": "HLE17"}, "run_in": "HLE17", "in_general": "Each meta-GGA is self-consistent on the ground state's structure and magnetic order, without spin–orbit coupling. In our tests against measured gaps, mean errors for s–p semiconductors and wide-gap insulators were: TASK +0.1 and −0.5 eV, mTASK +0.4 and +0.5, LAK −0.2 and −2.4, HLE17 −0.3 and −1.7, and r²SCAN −0.6 and −2.5. All were low for oxides with empty d shells, and TASK averaged −0.7 in oxides and fluorides. VASP gives the levels, and our own scripts find the band edges. Any check in GPAW calls Libxc through a wrapper of our own for LAK and HLE17, and makes some of its PAW files afresh.", "caveats": ["HLE17's authors scaled its exchange and correlation empirically, partly to match semiconductors' measured band gaps, and this crystal may have been among those used."]}, "structure": {"cell": {"a": 5.725}, "sites": [["Si", "4a", 0, 0, 0], ["P", "8c", 0.3914, 0.3914, 0.3914]], "relaxed_in": "r²SCAN", "starting_structure": "a measured one from the Crystallography Open Database"}, "values": {"band_gap_in_HLE17_in_eV": 0, "excess_of_the_least_direct_gap_over_the_band_gap_in_HLE17_in_eV": null}, "notes_on_the_results": {"notes": ["Band gap in HLE17, by VASP, on the structure that r²SCAN gave: none, as the valence and conduction bands overlap, by at least 0.20 eV. The valence bands' top is at a point near k = (0.36, 0, 0), and the conduction bands' bottom at R. Here k is in the reciprocal axes of the conventional cell.", "Band gap in r²SCAN itself, by our DFT code in the ground state: none, as the valence and conduction bands overlap, by at least 0.62 eV. The valence bands' top is at a point near k = (0.36, 0, 0), and the conduction bands' bottom at R."]}, "run_times": {"this_calculation": ["VASP, HLE17 ground state and band-edge search (12 atoms, 128 k-points): 3.4 min on 16 vCPUs (AMD EPYC)."]}}